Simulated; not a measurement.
{"material": "amorphous GeO₂", "defect": "H in place of O", "method": "These results are calculated by density functional theory, in the hybrid HSE06 unless a key names another functional. The film is modelled by 6 periodic cells, with no surface, which were chosen from 11 for a low energy and a wide gap. First the learned potential PET-MAD-S 1.6 quenched them from the melt at about 60 K/ps, with springs to keep hot anions from pairing. r²SCAN then aged each by keeping whichever of over 100 local disturbances lowered it, and r²SCAN+rVV10 relaxed it to zero stress. Plain r²SCAN then relaxed its atoms once more. Each site is a random O atom of a cell. The film only relaxes about the defect, and isn't melted or annealed with it, so an impurity that was there during growth may be bonded otherwise. Our plane-wave PAW DFT code relaxed each charge at fixed volume and spin, first in r²SCAN (500 eV) from distorted starts and from the neighbouring charges' structures, and then in HSE06 (450 eV) from the best of those, at the k-point (¼, ¼, ¼), with Γ too for the band edges. Spin–orbit coupling and zero-point motion are left out. Charged cells have Kumagai and Oba's correction, and vertical levels that of Gake et al., both in our own code, with the film's dielectric constants from perturbation theory in r²SCAN, at Γ in one to three of its cells.", "known_error": "In our tests, mostly on vacancies, H and main-group guests in oxides and nitrides, a site's thermodynamic level in HSE06 moved by 0.05 eV in VASP at the same structures (root mean square), by 0.2 in a cell four times as large, and by 0.2 with 60% more starts, which moved a mean of six sites by 0.1. Most hardly moved, and a few by 1 eV or more. Those starts moved HSE06's vertical levels by 0.4 eV, and formation energies in both HSE06 and r²SCAN by 0.2, apart from two sites in Si₃N₄. Where we compared them, HSE06's gaps of such cells lay from about 1.5 eV under measured ones (SiO₂ and AlN) to about 1 over (Nb₂O₅), so whether a level near an edge is in a real film's gap isn't settled.", "check_against_measurements": "In HSE06, eleven vertical levels in amorphous oxides were 0.9 eV from measured absorption, photoemission and detrapping energies (root mean square), which misses our bar of 0.6, though an absorption also has the attraction that these leave out. The error in a change was 1.2 eV, against 2.1 for predicting none. HSE06's thermodynamic levels in two silicate glasses failed against redox potentials in melts: under 80% of pairs were in order, and changes were worse than predicting none. A melt compensates each charge and these cells don't, and the errors follow the defect's charge, by about 1 eV for each unit.", "definitions": "A level is the Fermi level at which two relaxed charges are equal in energy, whatever barrier lies between them. A vertical level keeps the atoms of its first charge, and has no attraction between electron and hole. Each method's edges are its own highest filled and lowest empty levels of the same cell with nothing added. They can be tail states, and they and the film's own traps can lie on the miscoordinated atoms that a fast quench leaves. U is the level at which a charge gains an electron less that at which it loses one. It is given only at sites where every carrier is on or beside the defect, so its mean needn't be the difference of the mean levels. A carrier counts as spread if under about half of it lies in a sphere of 15 atoms' volume. So small a cell can't hold a shallow, hydrogen-like state. A state with no unpaired electron is spin-restricted. Each method has its own state of each charge, which is the lowest that it found, except that one with a spread carrier has to be 0.7 eV lower to count, and one with a carrier trapped elsewhere 0.5 eV. Charges that weren't tried can be lower, as the film itself can trap further carriers. A bond is any contact within 0.45 Å of the covalent radii's sum that no third atom bridges at over 80°. Formation energies have the Fermi level at the method's own valence edge, and exchange atoms with H₂ molecules and O₂ molecules. They leave out what the glass itself gained, where undoing the defect shows a gain. An atom's spin or share is that in its Voronoi cell.", "charges_tried": ["+1", "0", "−1"], "site": "5 of 6", "place_angstrom": [8.13, 7.38, 10.91], "bonds_of_the_O_that_was_there_in_r2scan": "Ge at 1.75, Ge at 1.76 Å", "the_host_cells_atoms_by_number_of_bonds_in_r2scan": {"Ge": {"4": 36}, "O": {"2": 72}}, "structure_before_relaxing_made_from_the_r2scan_host": {"lattice_angstrom": [[12.326, -0.205, -0.277], [-0.206, 11.805, -0.128], [-0.279, -0.127, 11.4]], "positions_angstrom": {"Ge1": [4.34, 6.1, 3.84], "Ge2": [3.3, 0.14, 9.24], "Ge3": [2.19, 4.35, 8.9], "Ge4": [5.08, 2.06, 2.57], "Ge5": [4.16, 5.97, 7.0], "Ge6": [8.89, 7.92, 3.61], "Ge7": [11.45, 9.47, 8.55], "Ge8": [5.05, 1.23, 6.77], "Ge9": [4.36, 2.43, 10.8], "Ge10": [7.1, 5.72, 4.65], "Ge11": [1.97, 9.57, 7.82], "Ge12": [6.59, 3.94, 7.17], "Ge13": [1.63, 4.59, 3.51], "Ge14": [11.07, 9.94, 3.8], "Ge15": [8.91, 7.89, 9.43], "Ge16": [0.25, 2.47, 1.56], "Ge17": [8.96, 4.91, 8.85], "Ge18": [4.72, 11.15, 3.91], "Ge19": [4.97, 8.71, 7.75], "Ge20": [1.49, 6.27, 11.2], "Ge21": [6.52, 8.93, 5.05], "Ge22": [4.21, 7.78, 1.2], "Ge23": [-0.07, 11.8, -0.16], "Ge24": [9.91, 2.14, 8.42], "Ge25": [1.78, 11.07, 4.94], "Ge26": [0.57, 1.84, 8.25], "Ge27": [-0.16, 6.57, 2.27], "Ge28": [1.33, 9.04, 0.97], "Ge29": [6.85, 10.15, 9.62], "Ge30": [10.08, 4.5, 0.68], "Ge31": [7.22, 1.48, 10.13], "Ge32": [10.77, -0.15, 6.56], "Ge33": [2.85, 2.35, 4.96], "Ge34": [10.52, 0.23, 1.87], "Ge35": [8.05, 2.21, 1.78], "Ge36": [7.4, 8.48, 0.58], "O37": [3.23, 10.33, 4.32], "O38": [3.37, 3.57, 9.93], "O39": [3.03, 5.42, 2.92], "O40": [0.95, 1.52, 0.26], "O41": [9.11, 6.57, 8.31], "O42": [0.83, 5.72, 1.1], "O43": [0.9, 7.92, 10.92], "O44": [11.26, 3.22, 0.68], "O45": [4.82, 0.31, 2.57], "O46": [10.51, 10.1, 7.22], "O47": [8.25, 8.95, 4.89], "O48": [11.92, 1.11, 2.44], "O49": [7.26, 4.5, 8.68], "O50": [7.61, 4.64, 5.91], "O51": [4.96, 4.43, 6.87], "O52": [0.27, 5.69, 3.72], "O53": [1.84, 3.76, 5.03], "O54": [7.19, -0.01, 9.24], "O55": [3.48, 6.52, 0.2], "O56": [4.59, 0.12, 8.04], "O57": [5.86, 2.55, 9.88], "O58": [3.05, 9.11, 1.33], "O59": [0.45, 8.76, 8.11], "O60": [2.81, 5.73, 8.04], "O61": [5.49, 0.42, 5.3], "O62": [8.57, 6.21, 3.86], "O63": [5.26, 9.51, 9.26], "O64": [1.95, 0.91, 4.52], "O65": [11.51, 1.82, 9.05], "O66": [6.77, 2.4, 2.94], "O67": [8.04, 8.41, 2.18], "O68": [6.19, 7.2, 5.11], "O69": [1.93, 1.17, 9.05], "O70": [0.47, 10.14, 4.3], "O71": [5.85, 9.59, 6.51], "O72": [3.6, 6.4, 5.4], "O73": [4.69, 7.49, 2.85], "O74": [10.52, 8.55, 9.69], "O75": [5.76, 5.04, 3.75], "O76": [10.76, 0.04, 0.12], "O77": [9.85, 3.79, 7.83], "O78": [0.74, 10.65, 0.89], "O79": [4.7, 2.92, 1.1], "O80": [6.48, 2.19, 7.13], "O81": [3.96, 0.72, 10.73], "O82": [5.35, 7.01, 7.78], "O83": [0.32, 8.25, 2.21], "O84": [8.77, 2.19, 9.74], "O85": [7.5, 10.12, -0.07], "O86": [5.73, 8.04, 0.39], "O87": [-0.04, 0.96, 6.87], "O88": [5.91, 9.89, 3.72], "O89": [9.18, 1.11, 2.51], "O90": [10.6, 8.24, 3.83], "O91": [9.54, 0.94, 7.18], "O92": [7.43, 1.29, 0.43], "O93": [7.95, 9.15, 8.67], "O94": [2.52, 10.31, 9.31], "O95": [3.27, 8.54, 7.31], "O96": [9.59, 4.95, 10.46], "O97": [1.19, 3.42, 7.83], "O98": [1.78, 10.89, 6.68], "O99": [1.07, 5.17, 9.96], "O100": [1.54, 3.29, 2.34], "O101": [10.51, 5.95, 1.6], "O102": [3.54, 2.09, 6.54], "O103": [10.4, 10.38, 2.26], "O104": [-0.26, 11.12, 9.6], "O105": [10.32, 11.2, 4.77], "O106": [8.61, 3.82, 1.36], "O107": [4.12, 2.75, 3.84], "H108": [8.13, 7.38, 10.91]}}, "gap_in_hse06_ev": 5.19, "gap_in_r2scan_ev": 3.9, "levels": [{"charges": "+1/0", "above_valence_edge_in_hse06_ev": 3.75, "below_conduction_edge_in_hse06_ev": 1.44, "above_valence_edge_in_r2scan_ev": 2.8, "notes_on_hse06": ["Here the spin changes on the atoms beside the H, and hardly on the H itself."]}, {"charges": "0/−1", "above_valence_edge_in_hse06_ev": 4.05, "below_conduction_edge_in_hse06_ev": 1.15, "above_valence_edge_in_r2scan_ev": 3.12, "notes_on_hse06": ["Here the spin changes on the atoms beside the H, and hardly on the H itself."]}], "vertical_levels": [{"from_charge": "0", "to_charge": "+1", "above_valence_edge_in_hse06_ev": 1.24, "below_conduction_edge_in_hse06_ev": 3.95}, {"from_charge": "0", "to_charge": "−1", "above_valence_edge_in_hse06_ev": 5.37, "below_conduction_edge_in_hse06_ev": -0.17, "notes_on_hse06": ["Here it lies within the conduction band."]}, {"from_charge": "−1", "to_charge": "0", "above_valence_edge_in_hse06_ev": 2.76, "below_conduction_edge_in_hse06_ev": 2.44}], "u_by_charge_in_hse06_ev": {"0": 0.29}, "states_in_hse06": [{"charge": "+1", "unpaired_electrons": 0, "lowest_of_the_charges_tried_at_fermi_levels": "below 3.75 eV", "formation_energy_in_hse06_ev": 0.08, "formation_energy_in_r2scan_ev": 1.02, "correction_included_in_hse06_ev": 0.21, "bonds_of_the_added_H": "Ge at 1.51 Å", "unpaired_electrons_tried_in_either_method": [0], "starts": {"HSE06": 1, "r²SCAN": 10}, "largest_force_ev_per_angstrom": 0.01, "relaxed_positions_of_atoms_that_moved_over_0.15_angstrom": {"Ge15": [9.14, 7.86, 9.92], "Ge16": [0.12, 2.54, 1.46], "Ge17": [8.81, 4.91, 9.06], "Ge22": [3.93, 7.84, 1.44], "Ge28": [1.07, 9.03, 1.0], "Ge29": [6.74, 10.06, 10.12], "Ge30": [9.99, 4.42, 0.81], "Ge35": [8.07, 2.09, 1.98], "Ge36": [6.67, 9.31, 1.75], "O37": [3.35, 10.27, 4.24], "O41": [9.14, 6.58, 8.73], "O42": [0.9, 5.82, 1.23], "O44": [11.34, 3.42, 0.38], "O46": [10.43, 10.25, 7.22], "O48": [11.62, 1.34, 2.37], "O53": [1.76, 3.64, 4.99], "O54": [7.2, -0.18, 9.56], "O57": [5.87, 2.45, 9.77], "O58": [2.68, 9.03, 1.67], "O59": [0.43, 8.88, 7.98], "O60": [2.86, 5.78, 8.17], "O61": [5.59, 0.28, 5.27], "O63": [5.24, 9.47, 9.41], "O64": [1.99, 0.79, 4.38], "O70": [0.55, 10.01, 4.29], "O73": [4.55, 7.48, 3.02], "O74": [10.66, 8.69, 9.69], "O77": [9.87, 3.91, 8.09], "O83": [-0.04, 8.27, 2.15], "O85": [7.23, 10.37, 0.48], "O86": [5.39, 8.6, 0.84], "O88": [6.01, 9.86, 3.5], "O89": [8.93, 0.67, 2.49], "O91": [9.63, 1.14, 7.04], "O92": [7.36, 1.59, 0.49], "O93": [7.88, 8.97, 9.41], "O96": [8.83, 4.76, 10.8], "O98": [1.93, 10.87, 6.6], "O102": [3.56, 1.97, 6.4], "O103": [10.55, 10.33, 2.25], "O105": [10.46, 11.25, 4.72], "O106": [8.96, 3.57, 1.94], "H108": [9.03, 7.46, 11.37]}}, {"charge": "0", "unpaired_electrons": 1, "carriers": "on or beside the defect", "lowest_of_the_charges_tried_at_fermi_levels": "above 3.75 eV and below 4.05 eV", "formation_energy_in_hse06_ev": 3.84, "formation_energy_in_r2scan_ev": 3.82, "bonds_of_the_added_H": "Ge at 1.51 Å", "atoms_with_most_spin": [{"atom": "Ge36", "spin": 0.51, "from_the_added_atom_angstrom": 2.5, "bonds": "O at 1.76, O at 1.78, O at 1.78 Å"}, {"atom": "O86", "spin": 0.15, "from_the_added_atom_angstrom": 4.1, "bonds": "Ge at 1.74, Ge at 1.78 Å"}, {"atom": "O67", "spin": 0.12, "from_the_added_atom_angstrom": 3.3, "bonds": "Ge at 1.74, Ge at 1.76 Å"}], "other_minima": [{"uncorrected_energy_over_this_in_hse06_ev": -0.35, "unpaired_electrons": 1, "carriers": "some trapped elsewhere in the film"}], "unpaired_electrons_tried_in_either_method": [1], "starts": {"HSE06": 2, "r²SCAN": 15}, "largest_force_ev_per_angstrom": 0.04, "relaxed_positions_of_atoms_that_moved_over_0.15_angstrom": {"Ge6": [8.87, 8.02, 3.72], "Ge20": [1.57, 6.41, 11.26], "Ge22": [4.04, 8.03, 1.41], "Ge28": [1.09, 9.07, 1.07], "Ge29": [6.94, 10.03, 9.64], "Ge36": [7.09, 8.56, 0.87], "O42": [0.94, 5.87, 1.18], "O44": [11.37, 3.35, 0.4], "O47": [8.25, 8.95, 5.07], "O48": [11.78, 1.31, 2.39], "O55": [3.54, 6.8, 0.25], "O58": [2.68, 9.04, 1.79], "O63": [5.32, 9.4, 9.35], "O67": [8.13, 8.69, 2.29], "O83": [-0.06, 8.28, 2.15], "O85": [7.71, 9.91, -0.11], "O86": [5.37, 9.0, 0.85], "O89": [9.09, 0.91, 2.53], "O90": [10.56, 8.29, 3.97], "O96": [9.29, 4.96, 10.49], "O99": [1.17, 5.26, 10.06], "O103": [10.57, 10.39, 2.24], "O106": [8.71, 3.64, 1.43], "H108": [8.52, 7.35, 10.72]}}, {"charge": "−1", "unpaired_electrons": 0, "carriers": "on or beside the defect", "lowest_of_the_charges_tried_at_fermi_levels": "above 4.05 eV", "formation_energy_in_hse06_ev": 7.89, "formation_energy_in_r2scan_ev": 6.95, "correction_included_in_hse06_ev": 0.35, "bonds_of_the_added_H": "Ge at 1.50 Å", "other_minima": [{"uncorrected_energy_over_this_in_hse06_ev": -0.19, "unpaired_electrons": 0, "carriers": "some trapped elsewhere in the film"}], "unpaired_electrons_tried_in_either_method": [0, 2], "starts": {"HSE06": 2, "r²SCAN": 16}, "largest_force_ev_per_angstrom": 0.038, "relaxed_positions_of_atoms_that_moved_over_0.15_angstrom": {"Ge6": [8.86, 8.04, 3.71], "Ge15": [9.02, 7.81, 9.34], "Ge20": [1.6, 6.39, 11.31], "Ge22": [4.08, 8.13, 1.41], "Ge28": [1.07, 9.06, 1.04], "Ge29": [6.94, 9.94, 9.75], "Ge31": [7.25, 1.31, 10.16], "Ge36": [7.13, 8.19, 0.82], "O41": [9.25, 6.5, 8.18], "O42": [0.94, 5.84, 1.22], "O44": [11.35, 3.3, 0.47], "O46": [10.63, 10.15, 7.06], "O47": [8.28, 8.93, 5.14], "O48": [11.85, 1.23, 2.39], "O54": [7.23, -0.2, 9.34], "O55": [3.55, 6.82, 0.31], "O58": [2.66, 9.13, 1.71], "O63": [5.3, 9.4, 9.36], "O67": [8.09, 8.69, 2.35], "O73": [4.55, 7.58, 3.0], "O74": [10.59, 8.58, 9.52], "O78": [0.57, 10.68, 0.83], "O83": [-0.05, 8.27, 2.16], "O85": [7.77, 9.74, -0.07], "O86": [5.43, 9.03, 0.9], "O88": [6.02, 9.94, 3.84], "O90": [10.58, 8.3, 4.0], "O93": [7.93, 8.98, 8.62], "O96": [9.39, 4.92, 10.44], "O97": [1.16, 3.51, 7.96], "O99": [1.22, 5.2, 10.13], "O103": [10.56, 10.37, 2.22], "O105": [10.46, 11.29, 4.67], "O106": [8.67, 3.67, 1.38], "H108": [8.6, 7.27, 10.68]}}]}